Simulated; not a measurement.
{"material": "amorphous Ge₄₆Si₁₅Se₃₄Te₅", "nominal_atomic_percent": {"Ge": 46.0, "Se": 34.0, "Si": 15.0, "Te": 5.0}, "how_its_cells_were_made": "A learned potential (a NEP) cooled 6 melts of about 100 atoms (starting temperature 1200 K) at 0.7 K/ps, under 0.3 GPa, and another, PET-MAD, annealed them. VASP, in r²SCAN+rVV10 without spin, then relaxed each glass's atoms and volume at 0 K. The melts were cooled under a load, which was chosen to bring six trial glasses near their measured densities. So fast a quench leaves more disorder than a real glass has, and the composition may really crystallise or unmix.", "cell": "Number 4 of 6. One cell's values scatter about the glass's.", "atoms_in_the_cell": {"Ge": 46, "Se": 34, "Si": 15, "Te": 5}, "structure": {"method": "A learned potential's quench, last relaxed in r²SCAN+rVV10 by our DFT code.", "cubic_cell_side_angstrom": 13.881, "positions_angstrom": {"Ge": [[9.28, 2.41, 7.46], [6.24, 0.5, 7.86], [10.48, 7.68, 10.57], [4.04, 11.69, 6.97], [6.91, 7.3, 5.16], [6.29, 13.78, 0.28], [5.02, 9.48, 0.06], [3.75, 6.38, 11.01], [6.6, 11.39, 13.35], [4.9, 4.25, 6.08], [8.0, 1.25, 9.33], [6.93, 2.88, 10.87], [8.41, 1.83, 5.2], [7.98, 3.38, 1.78], [13.03, 5.49, 13.62], [13.23, 10.31, 11.03], [5.65, 3.92, 2.28], [4.62, 12.42, 4.64], [8.84, 4.91, 7.46], [7.77, 5.12, 11.56], [5.67, 1.68, 12.57], [1.79, 10.95, 1.28], [2.38, 6.72, 1.4], [5.34, 5.67, 4.02], [8.76, 13.66, 3.82], [3.6, 0.86, 11.58], [3.04, 5.41, 13.21], [2.78, 4.32, 7.51], [10.81, 12.37, 3.03], [9.04, 4.76, 13.77], [9.44, 5.6, 9.77], [9.08, 5.91, 5.14], [2.96, 2.43, 9.81], [4.08, 13.86, 1.32], [9.23, 3.74, 3.86], [0.88, 3.32, 10.7], [3.19, 6.83, 3.74], [7.36, 12.32, 6.99], [2.62, 8.9, 0.24], [7.07, 12.06, 4.59], [7.35, 9.72, 3.73], [8.09, 0.88, 1.68], [4.13, 2.01, 2.63], [6.12, 2.09, 6.01], [1.03, 4.03, 13.0], [11.49, 7.25, 12.77]], "Se": [[11.44, 2.76, 3.42], [4.1, 12.62, 10.61], [4.21, 1.04, 4.9], [9.83, 6.88, 0.65], [1.31, 12.27, 13.18], [5.92, 10.78, 1.9], [2.37, 0.95, 8.03], [12.34, 9.37, 13.23], [6.32, 7.5, 0.2], [13.75, 4.91, 9.25], [11.57, 12.17, 10.87], [9.2, 9.32, 6.75], [3.03, 6.82, 7.5], [9.95, 0.66, 0.18], [1.97, 3.02, 2.56], [11.34, 3.67, 13.54], [13.29, 1.47, 10.36], [11.12, 7.05, 4.67], [10.52, 3.59, 10.48], [5.06, 3.94, 13.73], [6.75, 8.71, 10.5], [9.72, 10.02, 2.9], [2.11, 10.43, 7.52], [0.14, 8.03, 5.59], [13.22, 0.79, 0.89], [11.58, 12.32, 7.16], [3.5, 9.23, 4.14], [5.95, 10.48, 7.7], [8.3, 13.25, 10.83], [1.17, 13.35, 4.0], [13.62, 10.34, 2.29], [5.01, 3.71, 9.65], [11.65, 2.51, 7.09], [1.06, 4.32, 5.69]], "Si": [[8.87, 9.47, 11.06], [4.14, 13.48, 8.5], [11.39, 2.05, 1.29], [0.22, 11.28, 4.33], [2.99, 12.39, 2.87], [1.77, 6.44, 5.64], [1.62, 9.74, 5.4], [6.08, 6.91, 11.84], [10.65, 9.32, 4.97], [9.52, 11.45, 7.66], [2.42, 0.35, 13.56], [9.61, 11.48, 10.0], [11.85, 11.41, 5.07], [12.29, 3.15, 9.17], [1.16, 2.13, 0.59]], "Te": [[12.35, 8.6, 9.14], [6.4, 5.88, 7.58], [9.04, 10.5, 13.39], [13.72, 6.4, 2.03], [2.17, 8.52, 11.6]]}}, "density": {"method": "The volume that VASP's r²SCAN+rVV10 gave after the learned potential's quench.", "known_error": "It was about 4% under the measured density in 32 chalcogenide glasses and films.", "g_per_cm3": 4.4}, "thermal_conductivity": {"method": "Calculated by the harmonic theory of Allen and Feldman, in r²SCAN+rVV10 without spin, by our plane-wave PAW DFT code. That relaxed the cell's atoms again at its volume, to 0.003 eV/Å, and found its force constants by perturbation theory, at 300 eV and Γ. They were interpolated to 4×4×4 wavevectors. The long-ranged forces of the Born charges are left out in this cell, where the filled and empty levels at that k-point, which may be a defect's, lie within 0.5 eV, and the levels there are smeared by 0.05 eV. A mode's diffusivity sums its couplings to the others by the heat flux, and we gave that sum's delta function a Gaussian's standard deviation of 0.52 meV, which is four spacings of the lower half of the modes. The modes have Bose–Einstein statistics, and the structure is frozen at every temperature. Anharmonicity, the long free paths of sound waves, any electrons' heat and a film's interfaces are left out.", "known_error": "It usually reads low, and it failed its check on changes. For about 35 chalcogenide glasses and films at room temperature, it gave a median of about 0.75 of the measured value, and 0.6 to 1.15 for eight in ten. Most bulk selenides read about 0.7, as did Ge₂Sb₂Te₅, the best-measured film, while one laboratory's films and two Te-rich glasses mostly read high. It followed the changes among bulk Ge–Ga–Se glasses, but among like tellurides it did worse than assuming none. Other temperatures are unchecked, and many such glasses soften or crystallise below 600 K.", "at_300_k_w_per_m_k": 0.206, "along_x_y_and_z_at_300_k_w_per_m_k": [0.21, 0.206, 0.202], "by_temperature_w_per_m_k": {"100 K": 0.178, "150 K": 0.194, "200 K": 0.2, "250 K": 0.204, "300 K": 0.206, "400 K": 0.208, "500 K": 0.209, "600 K": 0.209}}, "run_times": ["r²SCAN+rVV10 relaxation, perturbation theory and Allen–Feldman sums in our DFT code (100 atoms): 871 s on 16 vCPUs (AMD EPYC)."]}